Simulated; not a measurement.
{"formula": "TaNb2Te4S2", "space_group": "P3m1", "property": "band gap", "method": {"name": "HSE06, without phonons or spin–orbit coupling", "program": "dft", "known_error": "In our tests HSE06 left no gap in two magnets that are measured to have one of about 1 eV or more."}, "notes": ["The calculation keeps the crystal's symmetry, so it could miss a gap that needs orbitals or charges to order, or atoms to pair.", "Spin–orbit coupling, which is left out, can open a gap in a partly filled 4d or 5d shell.", "An atomic sphere holds only a third to three quarters of a 4d or 5d ion's spin.", "The remaining notes are on the crystal's structure and ground state.", "r²SCAN+rVV10 can give a metal moments that are too large, or that the real one lacks, and can choose the wrong order."], "caution": "The crystal's structure or ground state is in some doubt; see the notes after the results.", "values": {"band_gap_eV": 0.0, "sizes_of_the_largest_moments_within_atomic_spheres_μB": {"Nb": 0.62, "Ta": 0.35}}, "structure": {"cell": {"a": 3.538, "c": 21.027}, "sites": [["Ta", "1a", 0, 0, 0], ["Nb", "1a", 0, 0, 0.342], ["Nb", "1b", "1/3", "2/3", 0.6849], ["Te", "1a", 0, 0, 0.5951], ["Te", "1a", 0, 0, 0.7748], ["Te", "1b", "1/3", "2/3", 0.2521], ["Te", "1b", "1/3", "2/3", 0.4318], ["S", "1b", "1/3", "2/3", 0.0709], ["S", "1b", "1/3", "2/3", 0.9287]], "relaxed_in": "r²SCAN+rVV10", "starting_structure": "a calculated one from the Alexandria database"}, "ground_state": {"method": "r²SCAN+rVV10", "program": "dft", "energy_above_hull_meV_per_atom": 108, "band_gap_eV": 0.0, "band_gap_with_spin_orbit_eV": 0.0, "magnetic_order": "ferrimagnetic", "kind_of_order_is_decided_in_this_method": false}, "notes_on_the_results": {"notes": ["Neither spin has a gap at the Fermi level in HSE06.", "The remaining notes are on the crystal's structure and ground state.", "The magnetic order is undecided, since the lowest states are too close to rank with confidence."]}, "run_times": {"this_property": ["HSE06 single point with band energies (9 atoms, 144 k-points, bands at 5 k-points, spin-polarised): 2.7 min on 16 vCPUs (AMD EPYC).", "HSE06 single point with band energies (9 atoms, 144 k-points, bands at 5 k-points, spin-polarised): 2.2 min on 32 vCPUs (AMD EPYC).", "PBEsol+U single point, 2 runs (9 atoms, 16 k-points, spin-polarised): 12 to 13 s each on 4 vCPUs (AMD EPYC).", "PBEsol+U search for the lowest filling of the orbitals (9 atoms, 16 k-points, spin-polarised, light settings): 17 s on 4 vCPUs (AMD EPYC).", "PBEsol+U single point, 2 runs (9 atoms, 16 k-points, spin-polarised): 20 to 21 s each on 4 vCPUs (AMD EPYC).", "Together these used 2.0 vCPU-hours."]}}